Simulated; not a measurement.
{"material": "ZrO2 with Al on 12.5% of the cation sites and compensating vacancies on 3.12% of the O sites, with the dopants in quasi-random arrangement 2, stress-free", "series": ["ZrO2 with 4 Al on cation sites and 2 anion vacancies, in a cell of 32 formula units, stress-free: the dopants' arrangement changes", "ZrO2 with 2n Al on cation sites and n anion vacancies, in a cell of 32 formula units, with the dopants in quasi-random arrangement 2, stress-free: the number n changes", "ZrO2 with 4 X on cation sites and 2 anion vacancies, in a cell of 32 formula units, with the dopants in quasi-random arrangement 2, stress-free: the element X changes"], "method": "Plane-wave PAW DFT in our DFT code, with static nuclei, in a neutral periodic cell of 32 formula units, Zr28Al4O62. Structures were searched with the learned potential PET-MAD, which also proposed the steps, and relaxed on r²SCAN+rVV10's forces at the k-point (¼, ¼, ¼). Values in r²SCAN, PBEsol and LDA are each relaxed again in that functional, on its own lattice, and HSE06's are single points on the r²SCAN+rVV10 structures. Energies, gaps and charges are taken on four k-points that include Γ, after a search for lower electronic states, which also tries spin in the main method, and in the others if the gap is narrow. A gap is between the last filled and the first empty level there, a defect's included. The smooth cutoff is centred at 570 eV, or 510 eV in HSE06. The cell's edges are free and its angles held. The polar phase's long axis is a, its polar and spacer layers alternate along b, and its polar axis is c. Space groups are those of the pure oxides. The starting state was tested for a plateau by relaxing its atoms further, towards 0.001 eV/Å, and then its cell if they moved, and any fall of over 0.5 meV per formula unit was kept. The reversed states and any minimum on a route weren't tested so. The cations are in one fixed quasi-random arrangement. Coordinations are Hoppe's effective ones, with their weighted bond lengths. The dopants' and vacancies' sites aren't searched again in the reversed state, so it can differ in energy. Uniform reversal is a climbing elastic band on which the rows of anions along c are held in step, as is the ions' net shift along a and b. The atoms are otherwise free. A barrier is its top over the starting state. That top wasn't tested for a second unstable direction, so a lower way may lie beside it. The polarisation is half the charge that a reversal moves along c, by Berry phases. Those phases, and the images' and the reversed state's energies, are at (¼, ¼, ¼). The steepest slope is the field along c at which the band's own path would run downhill throughout. Nothing is relaxed in a field, so it only estimates the intrinsic coercive field. Real films switch by nuclei and moving walls, at lower fields. The free path holds no atoms, and its barrier depends on the cell's size. It was searched with PET-MAD, on which its way between the saddles rests. The other methods have only the saddle that is highest in the main one.", "known_errors": ["The checks against measurements give mean differences, for r²SCAN+rVV10 unless another method is named. Our marks were set beforehand. A value's is in brackets, and changes between compositions or stresses have to be within 50% of their size, with 80% going the right way.", "The polarisation by the tetragonal route, against spontaneous ones inferred from Y-doped HfO2 films: 12% off on 3 values (mark 20%). This met our marks.", "That polarisation, against √3 times the remanent one of (111) HfO2 films with Ce, Y or Zr: 2.1 times as large on 5 values (mark 20%); the changes are 46% off; 2 of 2 go the right way. This missed our marks. A remanent value counts only the part of a film that is polar and switches.", "The steepest slope of a uniform reversal's energy against its polarisation, on the route where it's least, against the coercive fields along c of (111) HfO2 films with Ce, Y or Zr: 7.7 times as large on 5 values (mark 50%). This missed our marks. Films switch by nuclei and moving walls.", "Barriers have no measured values. Other dopants weren't checked, nor the effects of vacancies or strain.", "VASP's r²SCAN+rVV10 differs by 4% on 22 barriers (of 74 meV per formula unit on average).", "In undoped crystals, on 24 barriers (of 106 meV per formula unit on average), the differences from the RPA are 5% for r²SCAN+rVV10, 7% for r²SCAN, 5% for PBEsol, 9% for LDA and 12% for HSE06.", "The free path is searched twice, the second time harder, and the lower sound one is kept. ", "Our DFT code warns that the Berry phases' mesh is coarse, but 2×2×4 k-points changed 15 polarisations by 0.3% at most.", "Another quasi-random arrangement of the dopants changed 48 uniform barriers by 11% on average, and 37 meV per formula unit at most."], "starting_state": {"r²SCAN+rVV10": {"a_b_c_A": [5.217, 5.031, 5.043], "volume_per_cation_site_A3": 33.09, "by_element": {"Al": {"coordination": 4.8, "bond_A": 1.884, "bader_charge_e": 2.59}, "Zr": {"coordination": 6.5, "bond_A": 2.135, "bader_charge_e": 2.69}, "O": {"coordination": 3.1, "bond_A": 2.092, "bader_charge_e": -1.38}}, "mean_anion_shifts_from_fluorite_A": {"tetragonal_along_a": 0.343, "polar_along_c": 0.219, "antipolar_along_c": 0.213}}, "gap_eV": {"r²SCAN+rVV10": 3.72, "HSE06": 4.85}}, "uniform_reversal": {"by the tetragonal structure": {"motion": "The threefold oxygens go back through their fluorite sites, and the same layers end polar.", "no_band_to_a_reversed_state": "In r²SCAN+rVV10 the reversed state relaxed to a structure nearer to the tetragonal phase. It ended 0.23 Å rms from the pure tetragonal phase, with 0 atoms over 0.7 Å from its sites, and 9% of the way to the polar phase.", "r²SCAN+rVV10": {"tetragonal_minimum": "yes", "anions'_mean_travel_against_the_cations_A": 0.176, "effective_charge_of_an_anion_over_that_travel_e": -1.95, "images": {"charge_switched_uC_per_cm2": [0.0, 4.6, 10.3, 15.3, 21.4, 27.1, 32.1], "largest_force_left_eV_per_A": 0.04}}, "top": {"r²SCAN+rVV10": {"a_b_c_A": [5.197, 5.044, 5.052], "volume_per_cation_site_A3": 33.1, "by_element": {"Al": {"coordination": 4.5, "bond_A": 1.861, "bader_charge_e": 2.59}, "Zr": {"coordination": 6.3, "bond_A": 2.132, "bader_charge_e": 2.69}, "O": {"coordination": 3.0, "bond_A": 2.086, "bader_charge_e": -1.38}}, "mean_anion_shifts_from_fluorite_A": {"tetragonal_along_a": 0.316, "polar_along_c": 0.159, "antipolar_along_c": 0.149}}, "gap_eV": {"r²SCAN+rVV10": 3.72, "HSE06": 4.86}}}, "with the layers changing roles": {"motion": "The spacer layers turn polar as the polar ones turn into spacers. Halfway is the Pbcn structure, or the tetragonal one where the antipolar shift vanishes.", "polarisation_uC_per_cm2": {"r²SCAN+rVV10": 40.1, "r²SCAN": 34.2, "PBEsol": 41.6, "LDA": 43.0}, "steepest_slope_as_a_field_there_and_back_MV_per_cm": {"r²SCAN+rVV10": [9.5, 4.3], "r²SCAN": [13.2, 3.4], "PBEsol": [10.7, 4.8], "LDA": [14.6, 4.5]}, "antipolar_shift_near_halfway_A": {"r²SCAN+rVV10": 0.06, "r²SCAN": 0.1, "PBEsol": 0.06, "LDA": 0.05}, "r²SCAN+rVV10": {"anions'_mean_travel_against_the_cations_A": 0.43, "effective_charge_of_an_anion_over_that_travel_e": -1.99, "images": {"charge_switched_uC_per_cm2": [0.0, 7.2, 10.5, 16.0, 24.6, 39.2, 51.6, 60.5, 60.3, 70.0, 80.1], "largest_force_left_eV_per_A": 0.05}}, "top": {"r²SCAN+rVV10": {"a_b_c_A": [5.241, 5.043, 5.064], "volume_per_cation_site_A3": 33.46, "by_element": {"Al": {"coordination": 4.3, "bond_A": 1.832, "bader_charge_e": 2.58}, "Zr": {"coordination": 6.3, "bond_A": 2.132, "bader_charge_e": 2.69}, "O": {"coordination": 3.0, "bond_A": 2.08, "bader_charge_e": -1.38}}, "mean_anion_shifts_from_fluorite_A": {"tetragonal_along_a": 0.335, "polar_along_c": -0.157, "antipolar_along_c": 0.193}}, "gap_eV": {"r²SCAN+rVV10": 4.18, "HSE06": 5.32}}}, "across the cation planes": {"motion": "The threefold oxygens go on through a plane of cations, by the Pbcm structure. That moves charge the opposite way to the other two routes.", "polarisation_uC_per_cm2": {"r²SCAN+rVV10": 82.4, "r²SCAN": 83.7, "PBEsol": 81.4, "LDA": 82.5}, "steepest_slope_as_a_field_there_and_back_MV_per_cm": {"r²SCAN+rVV10": [13.4, 13.4], "r²SCAN": [14.2, 15.2], "PBEsol": [14.3, 13.2], "LDA": [13.6, 12.8]}, "r²SCAN+rVV10": {"anions'_mean_travel_against_the_cations_A": 0.873, "effective_charge_of_an_anion_over_that_travel_e": -2.01, "images": {"charge_switched_uC_per_cm2": [0.0, 6.8, 14.9, 23.1, 33.7, 48.0, 65.5, 84.7, 105.4, 122.3, 135.7, 146.8, 156.6, 164.9], "largest_force_left_eV_per_A": 0.05}}, "top": {"r²SCAN+rVV10": {"a_b_c_A": [5.257, 4.973, 4.963], "volume_per_cation_site_A3": 32.44, "by_element": {"Al": {"coordination": 4.4, "bond_A": 1.866, "bader_charge_e": 2.58}, "Zr": {"bond_A": 2.127, "bader_charge_e": 2.67}, "O": {"coordination": 3.0, "bond_A": 2.075, "bader_charge_e": -1.37}}, "mean_anion_shifts_from_fluorite_A": {"tetragonal_along_a": 0.374, "polar_along_c": 0.654, "antipolar_along_c": 0.588}}, "gap_eV": {"r²SCAN+rVV10": 3.69, "HSE06": 4.86}}}}, "easiest_uniform_route": {"r²SCAN+rVV10": "with the layers changing roles", "r²SCAN": "with the layers changing roles", "PBEsol": "with the layers changing roles", "HSE06": "with the layers changing roles"}, "lowest_free_path_found": {"search": "PET-MAD relaxed 8 paths, towards 2 reversed states. The one that was kept, by its r²SCAN+rVV10 top, began as the route with the layers changing roles, taken as a moving front. It has 3 high summits in PET-MAD, of which r²SCAN+rVV10 refined 1.", "r²SCAN+rVV10": {"barrier_eV_per_cell": 1.16, "barrier_over_the_lowest_uniform_one": 0.89, "rows_of_oxygen_at_the_top": {"under a fifth of the way": 0, "on their way": 0, "over four fifths of the way": 16}}, "top": {"r²SCAN+rVV10": {"a_b_c_A": [5.237, 5.043, 5.063], "volume_per_cation_site_A3": 33.42, "by_element": {"Al": {"coordination": 4.2, "bond_A": 1.824, "bader_charge_e": 2.58}, "Zr": {"coordination": 6.4, "bond_A": 2.134, "bader_charge_e": 2.69}, "O": {"coordination": 3.0, "bond_A": 2.081, "bader_charge_e": -1.38}}, "mean_anion_shifts_from_fluorite_A": {"tetragonal_along_a": 0.324, "polar_along_c": -0.19, "antipolar_along_c": 0.221}}, "gap_eV": {"r²SCAN+rVV10": 4.23, "HSE06": 5.36}}}, "r²SCAN+rVV10_structure_at_the_top_with_the_layers_changing_roles": {"cell_A": [[10.483, 0.0, 0.0], [0.0, 10.086, 0.0], [0.0, 0.0, 10.128]], "fractional_positions": {"Al": "0.9924 0.0018 0.0143; 0.9641 0.2265 0.2516; 0.2521 0.0195 0.7274; 0.2123 0.5404 0.3068", "Zr": "0.0166 0.0062 0.5180; 0.9909 0.2580 0.7851; 0.0187 0.4746 0.0501; 0.0156 0.4890 0.5209; 0.9811 0.7686 0.2687; 0.9945 0.7516 0.7663; 0.2391 0.9967 0.2789; 0.2550 0.2520 0.0113; 0.2701 0.2743 0.5174; 0.2436 0.4974 0.7724; 0.2607 0.7315 0.0298; 0.2678 0.7675 0.5378; 0.4985 0.9844 0.0257; 0.5207 0.9961 0.5314; 0.4785 0.2508 0.2669; 0.4901 0.2503 0.7732; 0.5068 0.4839 0.0305; 0.5219 0.4956 0.5252; 0.4814 0.7548 0.2838; 0.4906 0.7571 0.7845; 0.7314 0.9955 0.2711; 0.7432 0.9895 0.7779; 0.7589 0.2505 0.0294; 0.7732 0.2603 0.5239; 0.7473 0.4943 0.2756; 0.7373 0.4890 0.7801; 0.7619 0.7431 0.0215; 0.7661 0.7595 0.5276", "O": "0.0692 0.1074 0.3371; 0.1829 0.1061 0.5927; 0.0788 0.1152 0.9057; 0.0970 0.3035 0.1380; 0.1710 0.4030 0.4026; 0.1178 0.3616 0.6488; 0.1352 0.3831 0.8977; 0.1754 0.5797 0.1417; 0.0718 0.6220 0.3729; 0.1640 0.6243 0.6394; 0.1006 0.6531 0.9059; 0.0991 0.8972 0.1138; 0.1392 0.8673 0.3996; 0.1263 0.8881 0.6797; 0.3669 0.1130 0.1204; 0.3204 0.1520 0.3630; 0.4301 0.1573 0.6068; 0.3160 0.1371 0.8441; 0.3631 0.3703 0.1411; 0.4180 0.3722 0.4082; 0.3682 0.4027 0.6508; 0.3847 0.3721 0.8993; 0.4226 0.6418 0.1164; 0.3250 0.6469 0.3774; 0.4264 0.6611 0.6142; 0.3436 0.6310 0.8731; 0.3394 0.8628 0.1679; 0.3863 0.8942 0.4104; 0.3687 0.9041 0.6639; 0.3785 0.8679 0.9166; 0.6460 0.1053 0.1125; 0.5713 0.0983 0.3610; 0.6851 0.0968 0.6092; 0.5682 0.0888 0.8601; 0.6123 0.3575 0.1523; 0.6588 0.3700 0.4034; 0.6173 0.3581 0.6504; 0.6361 0.3538 0.9007; 0.6750 0.5900 0.1081; 0.5785 0.5990 0.3587; 0.6805 0.5987 0.6129; 0.5832 0.5984 0.8652; 0.5931 0.8598 0.1510; 0.6383 0.8609 0.4017; 0.6181 0.8586 0.6553; 0.6411 0.8592 0.9044; 0.9048 0.1202 0.1093; 0.8235 0.1540 0.3504; 0.9366 0.1574 0.6109; 0.8215 0.1579 0.8508; 0.8654 0.3669 0.1613; 0.9110 0.3768 0.4005; 0.8687 0.3930 0.6571; 0.8898 0.3914 0.9124; 0.9216 0.6333 0.1218; 0.8269 0.6547 0.3622; 0.9278 0.6540 0.6067; 0.8350 0.6521 0.8537; 0.8396 0.8685 0.1544; 0.8888 0.8967 0.3981; 0.8700 0.8929 0.6492; 0.9059 0.8954 0.9029"}}, "notes_on_the_results": {"doubts": ["On the route across the cation planes, in r²SCAN+rVV10, r²SCAN, PBEsol and LDA, an atom ends on another site than its own, as when it fills a vacancy. That hop is part of the route's energies and of the charge that it moves."]}, "run_times": ["tighter r²SCAN+rVV10 relaxations of the phases in our DFT code, 4 runs (94 atoms): 59 to 74 s each on 8 vCPUs (Intel Xeon).", "one route's r²SCAN+rVV10 relaxations and elastic bands in our DFT code, with starts and steps from PET-MAD, 3 runs (94 atoms): 850 to 1,035 s each on 8 vCPUs (AMD EPYC, Intel Xeon).", "a search for paths with PET-MAD, and its r²SCAN+rVV10 saddles in our DFT code, 2 runs (94 atoms): 1,082 to 1,147 s each on 16 vCPUs (AMD EPYC, Intel Xeon).", "r²SCAN+rVV10 single points in our DFT code, with a search for lower electronic states and Bader charges (94 atoms): 2,459 s on 8 vCPUs (Intel Xeon).", "the phases, bands and saddle relaxed again in r²SCAN, in our DFT code, with steps from PET-MAD (94 atoms): 1,481 s on 8 vCPUs (AMD EPYC).", "tighter r²SCAN relaxations of the phases in our DFT code (94 atoms): 333 s on 8 vCPUs (Intel Xeon).", "r²SCAN single points in our DFT code, with a search for lower electronic states (94 atoms): 529 s on 8 vCPUs (AMD EPYC).", "the phases, bands and saddle relaxed again in PBEsol, in our DFT code, with steps from PET-MAD (94 atoms): 752 s on 8 vCPUs (AMD EPYC).", "tighter PBEsol relaxations of the phases in our DFT code (94 atoms): 106 s on 8 vCPUs (AMD EPYC).", "PBEsol single points in our DFT code, with a search for lower electronic states (94 atoms): 162 s on 8 vCPUs (Intel Xeon).", "the phases, bands and saddle relaxed again in LDA, in our DFT code, with steps from PET-MAD (94 atoms): 2,358 s on 8 vCPUs (Intel Xeon).", "tighter LDA relaxations of the phases in our DFT code (94 atoms): 377 s on 8 vCPUs (Intel Xeon).", "LDA single points in our DFT code, with a search for lower electronic states (94 atoms): 336 s on 8 vCPUs (Intel Xeon).", "HSE06 single points in our DFT code, with a search for lower electronic states (94 atoms): 1,412 s on 16 vCPUs (AMD EPYC).", "r²SCAN+rVV10 single points in our DFT code, with a search for lower electronic states and Berry phases (94 atoms): 1,220 s on 8 vCPUs (AMD EPYC).", "r²SCAN single points in our DFT code, with a search for lower electronic states and Berry phases (94 atoms): 1,056 s on 8 vCPUs (Intel Xeon).", "PBEsol single points in our DFT code, with a search for lower electronic states and Berry phases (94 atoms): 281 s on 8 vCPUs (Intel Xeon).", "LDA single points in our DFT code, with a search for lower electronic states and Berry phases (94 atoms): 246 s on 8 vCPUs (AMD EPYC).", "HSE06 single points in our DFT code, with a search for lower electronic states (94 atoms): 11 s on one H100."]}